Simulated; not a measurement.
{"formula": "YInF6", "space_group": "Fm-3m", "property": "point defect", "of": {"defect": "S on F's site"}, "method": {"name": "HSE06 supercell at one k-point, with the atoms held where r²SCAN left them after a search in PBEsol, and corrected for its size", "program": "VASP 6.6.1, with our DFT code for the band gap and the permittivities, and pydefect 0.10.1 for the correction"}, "notes": ["The remaining notes are on the crystal's structure and ground state.", "The gap of a halide in r²SCAN is typically 25 to 35% too narrow, by our tests."], "caution": "Some of these results are doubtful; see the notes after them.", "structure": {"cell": {"a": 8.488}, "sites": [["Y", "4a", 0, 0, 0], ["In", "4b", 0.5, 0.5, 0.5], ["F", "24e", 0.2558, 0, 0]], "relaxed_in": "r²SCAN", "starting_structure": "a calculated one from the Alexandria database"}, "values": {"host_band_gap_eV": 8.29, "stable_charges": [3, 1, 0, -1], "further_charges_may_be_stable": true, "transition_levels": [{"charges": "+3/+1", "above_valence_band_eV": 2.32, "below_conduction_band_eV": 5.97}, {"charges": "+1/0", "above_valence_band_eV": 3.86, "below_conduction_band_eV": 4.43}, {"charges": "0/-1", "above_valence_band_eV": 5.14, "below_conduction_band_eV": 3.16}]}, "ground_state": {"method": "r²SCAN", "program": "our DFT code", "energy_above_hull_meV_per_atom": 53, "magnetic_order": "none"}, "notes_on_the_results": {"notes": ["Charges from +3 to −1 were calculated, in a supercell of 48 atoms whose images lie 10.4 Å apart. There, at one mean-value k-point, away from Γ, VASP relaxed 15 defect structures with PBEsol, and then, with r²SCAN, the best at each charge that the defect held. A relaxation stops, often at its first step in the second functional, once it is predicted to gain under 4 meV more in the first or 8 meV in the second, and that gain is counted. One that runs out of steps may have up to 50 meV left. The size correction (after Kumagai and Oba) uses a static permittivity of 5.5.", "VASP then ran HSE06 on five of the defect's structures and on the perfect cell, with the atoms held. Those are the states that were stable in r²SCAN or might become so, and the hybrid hasn't tested any other charge. The valence-band top is the perfect cell's highest level, moved by r²SCAN's step from its k-point to the true top, and the gap of 8.3 eV is HSE06's by our DFT code.", "As the Fermi level rises through the gap, the defect's charge goes from +3 to +1, then 0, then −1. (+3/+1) lies 2.32 eV above the valence-band top and 5.97 eV below the conduction-band bottom. It takes more than one electron at once, but there the charge +2 lies 0.08 eV higher, so near that a negative U isn't shown. (+1/0) lies 3.86 eV above the valence-band top and 4.43 eV below the conduction-band bottom. (0/−1) lies 5.14 eV above the valence-band top and 3.16 eV below the conduction-band bottom.", "Counting from the valence-band top, the study from r²SCAN's energies, in the same gap, has (+3/+2) at 2.16 eV; (+2/+1) at 2.39 eV; (+1/0) at 3.57 eV; (0/−1) at 5.09 eV.", "At a charge of −1, it has 1 In at 2.36 Å and 2 Y at 2.67 to 3.22 Å, where F had 1 In at 2.07 Å and 1 Y at 2.17 Å, and lies 1.4 Å off the site, and one F atom has moved 1.1 Å away from the defect's site. At a charge of 0, with one unpaired electron and 89% of the atoms' spin on one S, it has 1 In at 2.47 Å and 1 Y at 2.78 Å, where F had 1 In at 2.07 Å and 1 Y at 2.17 Å, and lies 1.4 Å off the site. At a charge of +1, it has 1 F at 1.68 Å, where F had 1 In at 2.07 Å and 1 Y at 2.17 Å (of which 1 Y is now 3.05 Å away and 1 In is now 2.44 Å away), and lies 1.5 Å off the site, and one F atom has moved 1.5 Å off its site. At a charge of +3, it has 2 F at 1.67 to 1.71 Å, where F had 1 In at 2.07 Å and 1 Y at 2.17 Å (of which 1 Y is now 3.45 Å away and 1 In is now 3.16 Å away), and lies 2.1 Å off the site, and one F atom has moved 0.9 Å towards the defect's site.", "At a charge of +3, HSE06 leaves a force of 0.7 eV/Å, net of any in the perfect cell, on an atom, so that state might gain up to some tenths of an eV by relaxing.", "At a charge of +3 and +2 at least one starting structure didn't settle, or rearranged the whole cell, and is left out.", "No charge more positive than +3 was calculated, though it may reach one, so a level may be missing. At a charge of +3 it has moved so far that it is really an interstitial beside a vacancy. Only the nearest neighbours are listed, so longer bonds may be left out.", "HSE06 often makes so wide a gap too narrow, by a few tenths of an eV or, in the widest, by over 2 eV, so levels may lie further from one edge or both than is given, and one just inside the true gap may be missed."], "on_the_method": {"known_error": "Only two deep acceptors' levels were checked, which were 0.06 and 0.13 eV deeper than measured."}}, "run_times": {"this_property": ["Our DFT code, r²SCAN single point (8 atoms, 4×4×4 k-mesh): 7 s on 4 vCPUs (Intel Xeon).", "Our DFT code, HSE06 single point (8 atoms, 3×3×3 k-mesh): 4 s on 16 vCPUs (AMD EPYC).", "Our DFT code, r²SCAN single point with band energies (8 atoms, 5×5×5 k-mesh, bands at 4 k-points): 8 s on 4 vCPUs (Intel Xeon).", "Our DFT code, r²SCAN DFPT Γ-point phonons, permittivity and Born charges with their ground state (8 atoms, 4×4×4 k-mesh, further k-points of its own for the field's response): 26 s on 4 vCPUs (AMD EPYC).", "pydefect, finite-size charge corrections, 20 runs: 1 to 5 s each on 4 vCPUs, summing to 41 s.", "Its runs, timed or not, include those on the perfect crystal, and the semilocal search for the defect's structures."]}}